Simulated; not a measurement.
{"formula": "CsY5Te8", "space_group": "C2/m", "property": "Bader charges", "method": {"name": "r²SCAN+rVV10, with Bader's analysis of the density", "program": "our DFT code", "known_error": "In our tests on over 100 crystals, our DFT code's and VASP's mean charges of an element differed by 0.01 e in the median, and by about 0.3 e at most, in perchlorates, where our DFT code's match a calculation with all the electrons."}, "notes": ["Sites are numbered by element in the order of the structure's list, and are given only where an element's atoms differ by 0.05 e or more.", "A Bader charge is not an oxidation state: in a salt it's usually smaller, and in an alloy it also counts how the atoms share the space.", "Our own script averages the atoms' charges, and gives any maximum of the density on a bond between two like atoms of a non-metal or metalloid to those atoms.", "The values leave out spin–orbit coupling.", "The remaining notes are on the crystal's structure and ground state.", "The gap in r²SCAN+rVV10 is typically 20 to 30% too narrow, by our tests.", "With spin–orbit coupling a gap in r²SCAN+rVV10 is usually too narrow, so it needn't be nearer the real one than the gap without."], "values": {"mean_charges_e": {"Cs": 0.83, "Y": 1.85, "Te": -1.26}, "charges_of_unlike_sites_e": {"Te1": -1.27, "Te2": -1.32, "Te3": -1.23, "Te4": -1.24}, "mean_basin_volumes_Å3": {"Cs": 43.4, "Y": 16.4, "Te": 48.4}}, "structure": {"cell": {"a": 22.449, "b": 4.38, "c": 10.722, "beta": 103.67}, "sites": [["Cs", "2a", 0, 0, 0], ["Y", "2d", 0, 0.5, 0.5], ["Y", "4i", 0.1556, 0, 0.4675], ["Y", "4i", 0.2038, 0, 0.8459], ["Te", "4i", 0.0753, 0, 0.6633], ["Te", "4i", 0.2664, 0, 0.3452], ["Te", "4i", 0.3356, 0, -0.002], ["Te", "4i", 0.4166, 0, 0.6909]], "relaxed_in": "r²SCAN+rVV10", "starting_structure": "a calculated one from the Alexandria database"}, "ground_state": {"method": "r²SCAN+rVV10", "program": "our DFT code", "energy_above_hull_meV_per_atom": 6, "magnetic_order": "none"}, "run_times": {"this_property": ["Our DFT code, r²SCAN+rVV10 single point with Bader charges (14 atoms, 96 k-points): 47 s on 16 vCPUs (Intel Xeon)."]}}